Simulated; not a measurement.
{"formula": "NpOsSi", "space_group": "Pnma", "property": "Mössbauer parameters", "of": {"nucleus": "237Np"}, "method": {"name": "r²SCAN", "program": "dft", "known_error": "In our tests its isomer shifts missed 6 measured ones by 6 mm/s on average, of a range of 92."}, "notes": ["The parameters are for atoms at rest. They are calculated with harder PAW data than usual. Velocities are for the γ ray of 59.54 keV. The coupling is eQVzz, for the ground level's tabulated quadrupole moment Q of +3886 mb (Stone, IAEA, INDC(NDS)-0833, 2021).", "The isomer shift is against NpAl₂, from the density at the nucleus by a straight line that is fitted to the measured shifts of 6 sites. So few sites, of which only one is in a metal, make the known error itself unsure. The one of Np(VI) was missed by 16 mm/s when it was left out of the fit. We haven't compared this nucleus's calculated couplings with measured ones.", "Spin–orbit coupling is left out, which can move the gradients at and beside Np and Os. In our tests it moved some heavy elements' by next to nothing, and Bi's in Bi₂Se₃ by over half.", "The gradients are those of the magnetic state, whose order, uneven filling of the orbitals or slight distortion can give a site a gradient or an asymmetry that the structure's symmetry forbids.", "The remaining notes are on the crystal's structure and ground state.", "A partly filled 5f shell has several states in r²SCAN, and a calculation can end in one that is up to 0.1 eV per atom above the lowest, with another gap and another ranking of the magnetic orders. In our tests, r²SCAN's volumes for metals with moments on uranium, plutonium or americium ran from 6% too small to 15% too large.", "The ground state's moments on neptunium are the spins alone, without the orbital moments that spin–orbit coupling brings. The real moments on neptunium, and their order, may be quite different, and in many such metals they vanish.", "DFT can miss strong correlation in the 5f bands of neptunium, so the real states at the Fermi level may be quite different.", "r²SCAN can give a metal moments that are too large, or that the real one lacks, and can choose the wrong order."], "caution": "The crystal's structure or ground state is in some doubt; see the notes after the results.", "structure": {"cell": {"a": 7.222, "b": 4.321, "c": 6.862}, "sites": [["Np", "4c", 0.0207, 0.25, 0.1728], ["Os", "4c", 0.3565, 0.25, 0.9294], ["Si", "4c", 0.1954, 0.25, 0.6115]], "relaxed_in": "r²SCAN", "starting_structure": "a calculated one from the Alexandria database"}, "values": {"sites": {"Np": {"isomer_shift_mm_per_s": -10, "quadrupole_coupling_mm_per_s": null}}}, "ground_state": {"method": "r²SCAN", "program": "dft", "energy_above_hull_meV_per_atom": 0, "magnetic_order": "antiferromagnetic"}, "notes_on_the_results": {"notes": ["At Np the calculation gives a quadrupole coupling eQVzz of −49.29 to +48.06 mm/s, from Vzz = −25.2 to +24.6 and η = 0.85 to 0.91, with Vzz in 10²¹ V/m².", "No quadrupole coupling is given as a value, since the f shell may be partly filled, and this calculation can't be relied on for which of its orbitals are filled.", "No hyperfine field is given, since at Np it usually comes mostly from the 5f electrons' orbital moment, which needs spin–orbit coupling.", "The remaining notes are on the crystal's structure and ground state.", "In its magnetic order, a distortion strains the crystal by up to 0.3%, which is averaged out in the structure that is given."]}, "run_times": {"this_property": ["r²SCAN single point with electric field gradients (24 atoms, 440 k-points, spin-polarised, 800 eV cutoff): 14 min on 32 vCPUs (Intel Xeon).", "r²SCAN single point with electric field gradients (24 atoms, 216 k-points, spin-polarised, 800 eV cutoff): 20 min on 16 vCPUs (Intel Xeon).", "Together these used 13 vCPU-hours."]}}